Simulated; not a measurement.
{"formula": "EuRh2P2", "space_group": "I4/mmm", "property": "electric field gradients and quadrupole couplings", "method": {"name": "r²SCAN", "program": "dft", "known_error": "In our tests on 74 crystals, none a known magnet or with a U, 83 quadrupole couplings lay typically 10% from the measured ones, but small ones can be far off, and in four salts with nearly degenerate d orbitals Fe's Mössbauer splittings were mostly 1.6 to 3 times too large."}, "notes": ["The gradients are for atoms at rest. Vzz is the tensor's principal value of largest size. A coupling is the size of eQVzz/h, for the isotope's tabulated quadrupole moment Q (Stone, IAEA, INDC(NDS)-0833, 2021).", "Spin–orbit coupling is left out, which can move the gradients at and beside Eu. In our tests it moved some heavy elements' by next to nothing, and Bi's in Bi₂Se₃ by over half.", "We haven't compared a gradient at Eu with measurement, so the known error doesn't cover it.", "The gradients are those of the magnetic state, whose order, uneven filling of the orbitals or slight distortion can give a site a gradient or an asymmetry that the structure's symmetry forbids. Where it makes a site's atoms differ, the largest is given. An NQR line leaves out the hyperfine field of that order, which would split it.", "The remaining notes are on the crystal's structure and ground state.", "A real form can lie above another if it is made at high pressure or temperature. DFT can also misrank two forms, as r²SCAN puts rutile above anatase, and hcp Co above bcc.", "r²SCAN can make the volume of a compound of divalent Eu 5% too small.", "r²SCAN puts europium's filled 4f states too high, which often closes a gap.", "r²SCAN can choose the wrong magnetic order in a metal."], "caution": "Some of these results are doubtful; see the notes after them.", "values": {"sites": {"Eu": {"Vzz_1e21_V_per_m2": -3.49, "asymmetry": 0.0, "Vzz_axis": "along c", "isotope": "151Eu", "quadrupole_coupling_size_MHz": 76.3, "highest_NQR_line_MHz": 22.9}, "Rh": {"Vzz_1e21_V_per_m2": -1.35, "asymmetry": 0.0}, "P": {"Vzz_1e21_V_per_m2": 5.19, "asymmetry": 0.0}}}, "structure": {"cell": {"a": 4.014, "c": 9.911}, "sites": [["Eu", "2a", 0, 0, 0], ["Rh", "4d", 0, 0.5, 0.25], ["P", "4e", 0, 0, 0.3846]], "relaxed_in": "r²SCAN", "starting_structure": "a calculated one from the Materials Project"}, "ground_state": {"method": "r²SCAN", "program": "dft", "energy_above_hull_meV_per_atom": 70, "magnetic_order": "antiferromagnetic"}, "notes_on_the_results": {"notes": ["At Rh and P, a coarser mesh of k-points may change the gradient by up to a quarter, or by 0.04 × 10²¹ V/m² where it is small.", "The remaining notes are on the crystal's structure and ground state.", "The crystal lies 70 meV per atom above another structure of this formula, one built by analogy with a form of EuIr₂P₂, in space group P3_221."]}, "run_times": {"this_property": ["r²SCAN single point with electric field gradients, 2 runs (10 atoms, spin-polarised): 34 s (1,152 k-points) and 55 s (2,400 k-points) on 16 vCPUs (AMD EPYC)."]}}